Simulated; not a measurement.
{"formula": "Ti2RuPdSb2", "space_group": "I-42d", "property": "electric field gradients and quadrupole couplings", "method": {"name": "r²SCAN", "program": "dft", "known_error": "In our tests on 74 crystals, 83 quadrupole couplings of various elements lay typically 10% from the measured ones, and within 25% four times in five, though small ones can be far off."}, "notes": ["The gradients are for atoms at rest. Vzz is the tensor's principal value of largest size. A coupling is the size of eQVzz/h, for the isotope's tabulated quadrupole moment Q (Stone, IAEA, INDC(NDS)-0833, 2021).", "Spin–orbit coupling is left out, which can move the gradients at and beside Sb. In our tests it moved some heavy elements' by next to nothing, and Bi's in Bi₂Se₃ by over half."], "caution": "Some of these results are doubtful; see the notes after them.", "structure": {"cell": {"a": 6.149, "c": 12.252}, "sites": [["Ti", "8d", 0.239, 0.25, 0.125], ["Ru", "4a", 0, 0, 0], ["Pd", "4b", 0, 0, 0.5], ["Sb", "8d", 0.7522, 0.25, 0.125]], "relaxed_in": "r²SCAN", "starting_structure": "a calculated one from the Open Quantum Materials Database"}, "values": {"sites": {"Ti": {"Vzz_1e21_V_per_m2": -2.31, "asymmetry": 0.88, "isotope": "49Ti", "quadrupole_coupling_size_MHz": 13.8, "highest_NQR_line_MHz": 2.71}, "Ru": {"Vzz_1e21_V_per_m2": 0.73, "asymmetry": 0.0, "isotope": "101Ru", "quadrupole_coupling_size_MHz": 8.11, "highest_NQR_line_MHz": 2.43}, "Pd": {"Vzz_1e21_V_per_m2": null}, "Sb": {"Vzz_1e21_V_per_m2": -5.3, "asymmetry": 0.85, "Vzz_axis": "at 35° to its shortest bond (to Ru)", "isotope": "121Sb", "quadrupole_coupling_size_MHz": 69.6, "highest_NQR_line_MHz": 18.9}}}, "ground_state": {"method": "r²SCAN", "program": "dft", "energy_above_hull_meV_per_atom": 0, "magnetic_order": "none"}, "notes_on_the_results": {"notes": ["In 10²¹ V/m², Vzz comes out as −0.56 (asymmetry 0.00) at Pd. That isn't given as a value, since it's what is left of large parts that cancel, on which our codes have disagreed.", "By Löwdin's projections, Sb's p orbital along the axis of Vzz holds 1.25 electrons, and the two across it 1.25 each on average. These counts move charge from anions to cations, so they compare only between sites with like neighbours, and to about 0.03 electron. In our tests an imbalance of under 0.2 electron followed the gradient poorly.", "Where the asymmetry is near 1, Vzz's sign and axis say little.", "The remaining notes are on the crystal's structure and ground state.", "Without spin–orbit coupling, a narrow gap in r²SCAN of a compound of Sb, Te, Hg or Tl can be too wide as well as too narrow."]}, "run_times": {"this_property": ["r²SCAN single point with electric field gradients (12 atoms, 200 k-points): 21 s on 4 vCPUs (AMD EPYC).", "r²SCAN single point (12 atoms, 200 k-points): 28 s on 4 vCPUs (AMD EPYC).", "Together these used 3.3 vCPU-minutes."]}}